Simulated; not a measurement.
{"material": "amorphous SiO₂/largely crystalline HfO₂ with an oxide layer of 50% Al and 50% Be, at 3.6×10¹⁴ cations/cm²", "family": "thinner and thicker dipole layers between amorphous silica and largely crystalline hafnia", "design": {"dopant": "Be", "codopant": "Al", "share": 50, "cations": 4}, "added_cations_1e14_per_cm2": {"Al": 1.81, "Be": 1.81}, "method": "Learned potentials made this structure. NEP89 quenched the two films, and PET-MAD relaxed them, and then, with every mass set to 25 u, melted the middle of the stack at 5000 K, held it at 3200 K for 4.5 ps, cooled it to 1400 K in 9 ps and then to 100 K, and relaxed it. r²SCAN at 500 eV (PAW, Γ point, dipole correction) then relaxed it for up to 12 steps, towards 0.12 eV/Å. Atoms tagged 0 stayed where the potentials put them, and those tagged 2 moved as one body. The undoped stacks' and crystalline oxides' values were calculated beforehand in the DFT code, with the same PAW files. A threshold shift is the vacuum step of a blank, which is the same stack with a layer of HfO₂, less this stack's. The blank's layer has as many cations as this one. What HSE06 adds to the blank is taken from a blank with eight. No cell was tested for whether bonds still join the silica to the hafnia.", "check_against_measurements": "At this dose the method failed its check. With La, Al and Y, mean shifts from the blank were 0.165 V off, where predicting no shift gives 0.166, though the three came out in the measured order. From the stack with no layer, which wasn't the check's zero, they were 0.05 V off. The measured values were interpolated or scaled from other doses, and the other elements and quantities are unchecked at this one. Measured with Al alone, in other stacks: +40 mV for each 10¹⁴/cm² (Suarez-Segovia et al., IEEE Electron Device Letters), and +0.12 V for 0.56 nm of its oxide (Zheng et al., IEEE Transactions on Electron Devices, 2022). No measured shift was compared for Be.", "limits": "There is no silicon channel, gate metal or fixed charge, and the layer was put at the interface by hand. The potentials have no explicit long-range electrostatics. PET-MAD's energies favour large dipoles more than r²SCAN's do, so it probably exaggerates differences between layers. The slab's free faces can set its gap. The melt's height is fixed by an assumed volume for each oxide, which the added thickness mostly repeats.", "note": "This is one small glass. Its step scatters from glass to glass by 0.6 to 1.2 V, depending on the layer, so only the mean of many is a prediction. A state's shares are as the DFT code divides it among the atoms, and another division would give other shares.", "zero_of_the_shifts": "The blank only adds HfO₂ to HfO₂, which should shift nothing, yet its vacuum step lies 0.21 ± 0.05 V from that of the stack with no layer, for an unknown cause. So the zero of these shifts is unsure by about that much, and those from the blank were mostly more negative than the measured ones.", "threshold_shift_of_all_cells_V": {"mean": 0.135, "standard_error": 0.071, "cells": 126, "mean_from_the_stack_with_no_layer": 0.341}, "r2SCAN": {"vacuum_step_hafnia_less_silica_eV": -0.174, "slab_gap_eV": 3.793, "highest_filled_state_shares": {"Si": 0.0, "O": 0.96, "Hf": 0.04, "Be": 0.0, "Al": 0.0}, "lowest_empty_state_shares": {"Si": 0.02, "O": 0.42, "Hf": 0.55, "Be": 0.0, "Al": 0.0}, "threshold_shift_V": -1.689, "largest_force_left_eV_per_angstrom": 0.086, "dopants": {"Al": {"effective_coordination_number": 3.93, "oxygen_bond_angstrom": 1.759, "share_of_its_oxygens_on_Si": 0.14, "share_of_its_oxygens_on_Hf": 1.0}, "Be": {"effective_coordination_number": 2.94, "oxygen_bond_angstrom": 1.54, "share_of_its_oxygens_on_Si": 0.17, "share_of_its_oxygens_on_Hf": 1.0}}, "Si_O_Si_bridges": 46, "oxygens_on_one_Si": 4, "O_O_bonds": 0}, "structure_from_the_learned_potentials": {"cell_angstrom": [10.5, 10.5, 27.0], "elements": "Si O Si O O O O O O Si O O O O Si Si O Si O Si O O O O Si O Si Si O O Si O O Si Si Si O O O Si O Si O O O Si Si Si Si O O O O O O O O O O O Si Si O O Si O O Si O O O O Hf O O O O O O O O O O O Hf Hf Hf O Hf O O O O O Hf Hf O O Hf O Hf O O O Hf O O O O Hf Hf O O Hf O O O O Hf Hf O O Hf Hf O O Hf O O Hf O O O Hf Hf O O O Hf O Hf O Hf O Be Al O Be O O Al O O", "tags": "111010101100101011100001100001100000100110101101111001101110001000011100111121222112111212221112212122221211222122212111211211122111122112212222111111111", "positions_angstrom": [[5.437, 8.113, 11.69], [10.318, 0.738, 10.05], [2.546, 8.84, 11.314], [9.895, 1.526, 6.073], [6.238, 2.35, 11.966], [2.95, 8.216, 5.351], [3.918, 8.531, 12.131], [3.954, 6.67, 8.776], [8.687, 1.754, 11.749], [9.022, 0.382, 10.949], [7.539, 0.433, 5.305], [5.524, 9.154, 5.276], [1.544, 7.57, 11.471], [8.316, 4.594, 7.717], [8.13, 8.65, 12.748], [4.426, 3.384, 8.599], [4.563, 3.86, 13.13], [7.257, 4.467, 8.91], [1.834, 2.14, 10.499], [0.412, 2.685, 6.616], [1.203, 8.597, 7.262], [1.874, 0.763, 8.241], [1.94, 2.366, 6.2], [7.53, 5.736, 9.933], [8.435, 5.786, 11.307], [10.326, 4.081, 6.051], [7.068, 9.426, 5.746], [8.041, 10.284, 8.346], [0.317, 2.795, 8.245], [5.472, 8.324, 10.058], [2.044, 1.367, 11.925], [9.375, 7.399, 7.297], [2.1, 6.208, 6.845], [9.219, 7.242, 5.679], [4.06, 9.236, 6.006], [2.875, 1.327, 7.051], [1.104, 1.898, 13.082], [3.12, 4.274, 8.271], [8.546, 5.795, 5.354], [7.646, 2.937, 11.433], [6.58, 9.04, 12.41], [1.636, 7.568, 6.073], [8.342, 7.117, 12.227], [5.764, 4.244, 8.246], [7.568, 3.17, 9.838], [4.709, 2.843, 11.84], [8.265, 1.59, 6.182], [4.219, 8.242, 9.011], [0.602, 6.812, 10.398], [4.457, 3.166, 10.264], [7.831, 10.364, 9.935], [0.289, 7.352, 5.146], [3.415, 0.221, 6.007], [10.029, 5.756, 10.985], [2.953, 8.94, 9.746], [9.588, 9.929, 8.01], [8.028, 4.392, 12.112], [3.615, 1.727, 12.415], [9.164, 9.671, 12.004], [7.849, 1.303, 7.76], [10.303, 8.498, 8.06], [2.657, 5.803, 8.32], [1.486, 5.931, 9.395], [7.112, 9.356, 7.378], [8.732, 4.411, 6.173], [4.313, 8.902, 7.557], [8.168, 8.371, 5.145], [0.916, 1.628, 9.246], [2.279, 1.172, 15.89], [10.375, 8.019, 9.593], [4.19, 2.051, 7.696], [7.878, 3.098, 5.68], [6.032, 7.775, 17.584], [6.599, 4.411, 15.104], [1.35, 3.642, 17.461], [10.184, 9.823, 15.97], [0.672, 4.29, 21.854], [6.801, 3.202, 17.398], [4.174, 4.29, 21.854], [0.673, 9.539, 21.855], [9.425, 1.881, 19.845], [4.172, 0.961, 18.187], [1.969, 3.739, 14.713], [7.674, 9.538, 21.854], [0.782, 4.865, 16.083], [5.34, 5.639, 13.865], [5.583, 4.772, 17.062], [4.175, 9.539, 21.854], [3.521, 2.406, 14.826], [5.924, 9.856, 20.035], [5.922, 1.883, 19.845], [9.425, 9.856, 20.034], [4.049, 9.296, 14.75], [6.183, 9.654, 16.398], [2.643, 7.196, 17.801], [2.423, 8.388, 21.425], [4.17, 7.099, 21.792], [5.574, 6.566, 15.966], [9.425, 3.139, 21.427], [2.34, 6.227, 16.065], [4.174, 5.724, 20.324], [7.676, 4.289, 21.855], [7.676, 7.097, 21.795], [4.175, 1.849, 21.802], [9.225, 6.554, 17.66], [2.424, 4.608, 20.036], [4.246, 8.376, 17.966], [1.062, 8.376, 13.96], [9.425, 4.603, 20.032], [5.924, 3.138, 21.428], [9.425, 8.388, 21.426], [9.995, 3.614, 14.722], [0.674, 7.097, 21.799], [4.176, 0.477, 20.329], [2.418, 7.134, 19.841], [4.197, 5.727, 18.196], [0.675, 1.848, 21.8], [5.089, 1.216, 15.446], [8.234, 3.414, 15.744], [2.758, 7.88, 14.749], [2.426, 1.886, 19.846], [4.1, 3.337, 16.527], [8.217, 10.102, 16.459], [2.424, 3.14, 21.429], [8.128, 8.267, 17.411], [10.039, 6.816, 15.819], [2.433, 2.094, 17.816], [5.925, 4.606, 20.036], [5.925, 7.132, 19.843], [5.946, 1.393, 17.406], [7.222, 5.925, 18.054], [1.04, 0.645, 18.097], [7.606, 0.47, 18.156], [7.675, 0.474, 20.327], [0.674, 5.726, 20.325], [8.496, 8.728, 14.332], [1.948, 10.262, 11.77], [7.674, 1.847, 21.797], [0.676, 0.476, 20.328], [0.695, 6.198, 18.167], [7.676, 5.723, 20.325], [9.427, 7.131, 19.843], [5.924, 8.389, 21.425], [2.425, 9.86, 20.037], [0.744, 3.026, 14.031], [10.157, 8.33, 14.931], [7.945, 1.447, 15.717], [5.059, 10.144, 15.393], [9.286, 4.633, 16.943], [5.767, 6.606, 12.203], [1.273, 10.299, 16.58], [1.988, 8.716, 16.618], [3.614, 6.333, 13.862]]}, "structure_after_r2SCAN": {"cell_angstrom": [10.5, 10.5, 27.0], "elements": "Si O Si O O O O O O Si O O O O Si Si O Si O Si O O O O Si O Si Si O O Si O O Si Si Si O O O Si O Si O O O Si Si Si Si O O O O O O O O O O O Si Si O O Si O O Si O O O O Hf O O O O O O O O O O O Hf Hf Hf O Hf O O O O O Hf Hf O O Hf O Hf O O O Hf O O O O Hf Hf O O Hf O O O O Hf Hf O O Hf Hf O O Hf O O Hf O O O Hf Hf O O O Hf O Hf O Hf O Be Al O Be O O Al O O", "tags": "111010101100101011100001100001100000100110101101111001101110001000011100111121222112111212221112212122221211222122212111211211122111122112212222111111111", "positions_angstrom": [[5.379, 8.186, 11.642], [10.271, 0.772, 10.038], [2.507, 8.87, 11.239], [9.895, 1.526, 6.073], [6.201, 2.478, 12.033], [2.95, 8.216, 5.351], [3.888, 8.675, 12.04], [3.954, 6.67, 8.776], [8.644, 1.804, 11.74], [8.977, 0.427, 10.946], [7.539, 0.433, 5.305], [5.524, 9.154, 5.276], [1.571, 7.563, 11.444], [8.316, 4.594, 7.717], [8.014, 8.712, 12.674], [4.426, 3.384, 8.599], [4.282, 3.881, 13.022], [7.248, 4.479, 8.904], [1.79, 2.168, 10.488], [0.412, 2.685, 6.616], [1.203, 8.597, 7.262], [1.874, 0.763, 8.241], [1.94, 2.366, 6.2], [7.505, 5.768, 9.894], [8.404, 5.838, 11.27], [10.326, 4.081, 6.051], [7.068, 9.426, 5.746], [8.041, 10.284, 8.346], [0.317, 2.795, 8.245], [5.46, 8.342, 10.008], [2.042, 1.344, 11.871], [9.375, 7.399, 7.297], [2.1, 6.208, 6.845], [9.219, 7.242, 5.679], [4.06, 9.236, 6.006], [2.875, 1.327, 7.051], [1.228, 1.902, 13.123], [3.12, 4.274, 8.271], [8.546, 5.795, 5.354], [7.61, 3.001, 11.446], [6.503, 9.16, 12.288], [1.636, 7.568, 6.073], [8.247, 7.206, 12.1], [5.764, 4.244, 8.246], [7.536, 3.19, 9.844], [4.642, 2.841, 11.824], [8.265, 1.59, 6.182], [4.198, 8.242, 8.997], [0.601, 6.815, 10.394], [4.452, 3.134, 10.234], [7.801, 10.39, 9.926], [0.289, 7.352, 5.146], [3.415, 0.221, 6.007], [10.005, 5.79, 10.985], [2.903, 8.943, 9.672], [9.588, 9.929, 8.01], [8.014, 4.457, 12.087], [3.628, 1.617, 12.306], [9.104, 9.735, 12.016], [7.849, 1.303, 7.76], [10.303, 8.498, 8.06], [2.657, 5.803, 8.32], [1.468, 5.929, 9.378], [7.112, 9.356, 7.378], [8.732, 4.411, 6.173], [4.313, 8.902, 7.557], [8.168, 8.371, 5.145], [0.896, 1.626, 9.238], [1.893, 1.16, 15.774], [10.379, 8.031, 9.592], [4.19, 2.051, 7.696], [7.878, 3.098, 5.68], [5.603, 7.739, 17.468], [6.273, 4.4, 14.986], [0.988, 3.643, 17.37], [9.802, 9.84, 15.887], [0.275, 4.289, 21.696], [6.458, 3.157, 17.245], [3.777, 4.289, 21.696], [0.276, 9.538, 21.697], [9.028, 1.88, 19.687], [3.795, 0.927, 18.036], [1.652, 3.792, 14.663], [7.277, 9.537, 21.696], [0.407, 4.842, 15.997], [5.004, 5.699, 13.798], [5.238, 4.724, 16.928], [3.778, 9.537, 21.696], [3.131, 2.362, 14.675], [5.527, 9.855, 19.877], [5.525, 1.882, 19.687], [9.028, 9.854, 19.876], [3.595, 9.26, 14.632], [5.768, 9.612, 16.233], [2.247, 7.192, 17.658], [2.026, 8.387, 21.267], [3.773, 7.097, 21.634], [5.175, 6.533, 15.805], [9.028, 3.138, 21.269], [1.979, 6.207, 15.923], [3.777, 5.722, 20.166], [7.279, 4.288, 21.697], [7.279, 7.096, 21.637], [3.778, 1.848, 21.644], [8.82, 6.516, 17.526], [2.026, 4.606, 19.878], [3.828, 8.391, 17.792], [0.646, 8.32, 13.818], [9.028, 4.602, 19.874], [5.527, 3.137, 21.27], [9.028, 8.386, 21.268], [9.682, 3.456, 14.612], [0.277, 7.096, 21.641], [3.778, 0.475, 20.171], [2.021, 7.133, 19.683], [3.859, 5.765, 18.028], [0.278, 1.847, 21.642], [4.677, 1.168, 15.267], [7.875, 3.351, 15.609], [2.339, 7.814, 14.606], [2.029, 1.885, 19.689], [3.754, 3.273, 16.431], [7.809, 10.049, 16.311], [2.027, 3.139, 21.271], [7.702, 8.216, 17.268], [9.667, 6.788, 15.711], [2.082, 2.091, 17.679], [5.528, 4.605, 19.879], [5.528, 7.13, 19.685], [5.554, 1.36, 17.218], [6.823, 5.879, 17.906], [0.662, 0.65, 17.97], [7.188, 0.428, 18.0], [7.278, 0.472, 20.169], [0.276, 5.724, 20.167], [8.195, 8.728, 14.274], [1.831, 10.261, 11.677], [7.277, 1.846, 21.639], [0.278, 0.475, 20.17], [0.304, 6.17, 18.01], [7.279, 5.722, 20.167], [9.03, 7.13, 19.685], [5.527, 8.387, 21.267], [2.028, 9.858, 19.88], [0.508, 2.993, 13.988], [9.837, 8.325, 14.905], [7.51, 1.389, 15.57], [4.631, 10.097, 15.253], [8.903, 4.598, 16.791], [5.644, 6.697, 12.223], [0.897, 10.301, 16.471], [1.535, 8.682, 16.472], [3.268, 6.361, 13.628]]}, "run_times": ["melt and quench of 2 cells with the learned potential PET-MAD, 64 runs (153 atoms): 2,022 to 5,559 s each on 4 vCPUs (AMD EPYC, Intel Xeon).", "r²SCAN relaxation, 128 runs (153 atoms): 87 to 717 s each on 16 vCPUs (AMD EPYC, Intel Xeon).", "HSE06 single point, 4 runs (153 atoms): 352 to 826 s each on 16 vCPUs (AMD EPYC, Intel Xeon)."]}